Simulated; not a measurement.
{"formula": "Pb2MgTeO8", "space_group": "Cmmm", "property": "refractive index and optical absorption", "method": {"name": "r²SCAN by independent particles, moved to HSE06's gap, without excitons, local fields, phonons or spin–orbit coupling", "program": "dft", "known_error": "In our tests on 54 crystals with direct gaps over 1.2 eV, it missed the refractive index measured below the gap by 3% on average, while Abbe numbers were about a quarter too high, and absorption near the edge was often only half the measured."}, "notes": ["The onsets share the error of HSE06's gap. In our tests on 150 semiconductors to which it gave 1 to 4 eV, HSE06 missed the measured gap by 0.3 eV on average, and was up to about 1 eV too narrow in ionic ones."], "caution": "Some of these results are doubtful; see the notes after them.", "values": {"refractive_index_at_long_wavelengths": 2.17, "electronic_permittivity": 4.7, "refractive_index_at_589_nm": 2.4, "refractive_index_at_589_nm_by_polarisation": {"along a": 2.35, "along b": 2.52, "along c": 2.32}, "birefringence_at_long_wavelengths": 0.091, "birefringence_at_589_nm": 0.201, "abbe_number": null, "onset_of_direct_absorption_at_1_per_μm_eV": 2.03, "onset_above_band_gap_eV": 0.56, "onset_of_direct_absorption_at_10_per_μm_eV": 3.23, "direct_absorption_at_589_nm_per_μm": 1.7, "efficiency_of_an_ideal_solar_cell_0.5_μm_thick_by_direct_absorption_percent": 15.1}, "structure": {"cell": {"a": 6.782, "b": 6.861, "c": 6.514}, "sites": [["Pb", "4k", 0, 0, 0.2442], ["Mg", "2b", 0.5, 0, 0], ["Te", "2c", 0.5, 0, 0.5], ["O", "4g", 0.204, 0, 0], ["O", "4h", 0.21, 0, 0.5], ["O", "8n", 0, 0.3186, 0.275]], "relaxed_in": "r²SCAN", "starting_structure": "a calculated one from the Alexandria database"}, "ground_state": {"method": "r²SCAN", "program": "dft", "energy_above_hull_meV_per_atom": 32, "magnetic_order": "none"}, "notes_on_the_results": {"notes": ["Every transition is moved up by 1.00 eV, which makes the least direct gap 1.47 eV, as in HSE06. That is also its band gap.", "The transition across r²SCAN's least direct gap, at Γ, is forbidden or nearly so: its Kane energy 2|p|²/m is under 0.01 eV. The first transition at that point whose mean Kane energy is 1 eV or more lies 0.52 eV higher.", "Direct absorption that is under 1 per μm, but can still matter in a thick piece, begins at the least direct gap of 1.47 eV.", "Some polarisation reaches 1 per μm at 1.99 eV, and at 2.56 eV all of them do, a spread of 0.58 eV. By axis, it is first reached at 2.17 eV along a, 1.99 eV along b and 2.56 eV along c.", "Up to 8 eV, the mean ε₂, smoothed by 0.1 eV, has peaks of 4.2 at 5.4 eV and 3.7 at 6.5 eV.", "Light of 589 nm lies above the direct gap, so the index there is the real part of a complex one, which we haven't tested and which can change fast with the wavelength. The mean index rises by 0.0369 from 656 to 486 nm, for an Abbe number of 37.9, which doesn't count, since the crystal absorbs at or near those wavelengths.", "Sunlight (AM1.5G) offers 29.9 mA/cm² above the band gap of 1.47 eV, of which a film 500 nm thick on a mirror, with no reflection at its front, absorbs 14.2. With only the radiative loss of a perfect absorber with that gap, a film's efficiency would be 15.1%. That is as uncertain as the absorption near the edge.", "The shift exceeds the gap that it corrects, so the strength of the absorption near the edge is uncertain. If p, d or f levels of Pb and Te form a band edge, spin–orbit coupling mixes them, which can brighten a weak or forbidden transition, though not one that parity forbids, and can shrink the spread between polarisations.", "The remaining notes are on the crystal's structure and ground state.", "In r²SCAN, a gap as narrow as this crystal's is often half the real one, or less."]}, "run_times": {"this_property": ["HSE06 single point with band energies (12 atoms, 108 k-points, bands at 3 k-points): 27 s on 16 vCPUs (Intel Xeon).", "r²SCAN single point with independent-particle optics (12 atoms, 216 k-points, 86 bands, k·p interpolation between the k-points): 95 s on 4 vCPUs (Intel Xeon).", "r²SCAN single point with independent-particle optics (12 atoms, 216 k-points, 1 k-point for the optics, 15 empty bands): 26 s on 4 vCPUs (Intel Xeon).", "Together these used 15 vCPU-minutes."]}}